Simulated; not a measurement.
{"formula": "Ba2PtSe", "space_group": "R-3m", "property": "lattice thermal conductivity", "of": {"temperature_K": 300}, "method": {"name": "the phonons' Boltzmann equation with three-phonon, four-phonon and isotope scattering, and wave-like tunnelling between branches, on forces from r²SCAN+rVV10", "program": "The DFT code, phono3py 4.13 and FourPhonon 1.3, with our own scripts for the force constants", "known_error": "In our test of r²SCAN near 300 K on 44 crystals that are bonded in three dimensions, it lay typically 13% above single crystals' measured values and 50% above polycrystals', and one in ten was off by a factor of 2."}, "notes": ["The crystal is taken as perfectly ordered, and any mixing of its elements on one kind of site, as in a solid solution, would usually lower the conductivity, and greatly if their masses differ widely.", "The conductivity is a mean over directions, for the perfect lattice as it is at 0 K, whether or not that survives to this temperature.", "The force constants were fitted to the forces in 108 randomly displaced supercells, with Born charges found by perturbation theory with r²SCAN.", "The strongest bonds set the cubic forces' share, which says little of a loosely held atom.", "The carriers' medians are weighted by the heat that each mode carries, and that of the free path needn't be the product of the other two. These medians follow whichever modes still carry the heat, so more scattering can raise them.", "Branches are counted from the lowest at each wavevector.", "The phonons' mesh has 3,249 wavevectors, and a listed mode's share of the heat is that of all its equivalent wavevectors together. The modes nearest Γ also stand for the longer waves that the mesh misses, so their shares, and those of the lowest frequencies, depend on the mesh.", "Tunnelling between branches is in the conductivity, and is left out of the shares of the heat and of the medians.", "The grains' walls are taken to scatter every phonon. The values by axis within one grain include tunnelling.", "Wavevectors q are in the reciprocal axes of the conventional cell.", "The values leave out spin–orbit coupling.", "The remaining notes are on the crystal's structure and ground state.", "The gap in r²SCAN+rVV10 is typically 20 to 30% too narrow, by our tests.", "With spin–orbit coupling a gap in r²SCAN+rVV10 is usually too narrow, so it needn't be nearer the real one than the gap without."], "values": {"conductivity_W_per_m_K": 2.9, "conductivity_by_axis_W_per_m_K": {"a": 3.0, "b": 3.0, "c": 2.8}, "isotopically_pure_conductivity_W_per_m_K": 2.9, "conductivity_in_100_nm_grains_W_per_m_K": 2.3, "conductivity_by_axis_within_one_100_nm_grain_W_per_m_K": {"a": 2.3, "b": 2.3, "c": 2.1}, "frequency_below_which_heat_is_carried_in_100_nm_grains_cm-1": {"50%": 44, "90%": 93}, "percent_of_heat_by_the_lowest_three_branches_in_100_nm_grains": 69, "lattice_thermal_diffusivity_mm2_per_s": 2.4, "isochoric_heat_capacity_MJ_per_m3_K": 1.2, "heat_carriers": {"median_free_path_nm": 22, "median_speed_km_per_s": 1.4, "median_lifetime_ps": 15, "percent_of_heat_capacity_that_carries_half_the_heat": 5.0}, "frequency_below_which_heat_is_carried_cm-1": {"50%": 40, "90%": 90}, "percent_of_heat_by_frequency_cm-1": {"0 to 20": 16, "20 to 40": 34, "40 to 60": 27, "60 to 80": 9, "80 to 100": 8, "100 to 120": 3, "over 120": 3}, "percent_of_heat_by_branch": {"1": 30, "2": 28, "3": 17, "4": 6, "5": 4, "6": 1, "7 to 12": 15}, "modes_that_carry_the_most_heat": [{"branch": 3, "at": "q = (1/19, 0, 0)", "equivalent_wavevectors": 6, "frequency_cm-1": 14, "speed_km_per_s": 3.4, "lifetime_ps": 39, "percent_of_heat": 1.4}, {"branch": 2, "at": "q = (1/19, 0, 1/3)", "equivalent_wavevectors": 6, "frequency_cm-1": 10, "speed_km_per_s": 1.8, "lifetime_ps": 120, "percent_of_heat": 1.2}, {"branch": 1, "at": "q = (0, 1/19, 1/3)", "equivalent_wavevectors": 6, "frequency_cm-1": 10, "speed_km_per_s": 1.6, "lifetime_ps": 140, "percent_of_heat": 1.1}, {"branch": 3, "at": "q = (0, 0, 1/3)", "equivalent_wavevectors": 2, "frequency_cm-1": 15, "speed_km_per_s": 3.0, "lifetime_ps": 88, "percent_of_heat": 1.1}, {"branch": 1, "at": "q = (1/19, 0, 1/3)", "equivalent_wavevectors": 6, "frequency_cm-1": 10, "speed_km_per_s": 1.5, "lifetime_ps": 130, "percent_of_heat": 1.0}, {"branch": 3, "at": "q = (0, 1/19, 1/3)", "equivalent_wavevectors": 6, "frequency_cm-1": 21, "speed_km_per_s": 3.0, "lifetime_ps": 33, "percent_of_heat": 1.0}, {"branch": 1, "at": "q = (1/19, 1/19, 0)", "equivalent_wavevectors": 6, "frequency_cm-1": 11, "speed_km_per_s": 1.4, "lifetime_ps": 180, "percent_of_heat": 0.9}, {"branch": 2, "at": "q = (1/19, 0, 0)", "equivalent_wavevectors": 6, "frequency_cm-1": 9, "speed_km_per_s": 2.3, "lifetime_ps": 53, "percent_of_heat": 0.9}], "heat_capacity_weighted_anharmonic_linewidth_percent_of_frequency": 1.3, "cubic_forces_at_classical_thermal_displacements_percent_of_harmonic": 21, "four_phonon_percent_of_heat_carrying_phonons_scattering": 10, "tunnelling_percent_of_conductivity": 2}, "structure": {"cell": {"a": 4.576, "c": 22.528}, "sites": [["Ba", "6c", 0, 0, 0.2526], ["Pt", "3a", 0, 0, 0], ["Se", "3b", 0, 0, 0.5]], "relaxed_in": "r²SCAN+rVV10", "starting_structure": "a calculated one from the Alexandria database"}, "ground_state": {"method": "r²SCAN+rVV10", "program": "dft", "energy_above_hull_meV_per_atom": 98, "magnetic_order": "none"}, "notes_on_the_results": {"notes": ["The conductivity would be 13% higher without four-phonon scattering, and 1% lower in the relaxation-time approximation.", "Our own correction for the longest sound waves, which phono3py's mesh samples poorly, gives 4% of the conductivity.", "By the fitted force constants, the lowest optical mode at Γ is 63 cm⁻¹, moving the atoms mostly perpendicular to c, with 64% of its kinetic energy on Pt and 26% on Ba; and the lowest mode of the waves that double the cell, at q = (0, 1/2, 1), is 37 cm⁻¹, moving the atoms mostly perpendicular to c, with 56% of its kinetic energy on Pt and 35% on Ba. Under 40 cm⁻¹ the fit can be off by tens of cm⁻¹, and can hide a weak instability. A mode can be low because its atoms are heavy, so these shares needn't show which atom is held most loosely.", "A separate calculation of its harmonic spectrum, by frozen waves, found no imaginary mode at its own wavevectors."]}, "run_times": {"this_property": ["Drawing of randomly displaced supercells: 1 s on 4 vCPUs (Intel Xeon).", "r²SCAN+rVV10 single point, 58 runs: from 11 s (16 atoms, 2×2×2 k-mesh) to 39 s (24 atoms, 2×2×2 k-mesh) on 4 vCPUs (Intel Xeon), summing to 22 min.", "r²SCAN+rVV10 single point, 54 runs: from 6 s (32 atoms, 2×2×2 k-mesh) to 46 s (32 atoms, 18 k-points) on 16 vCPUs, summing to 14 min.", "r²SCAN DFPT permittivity and Born charges with their ground state (4 atoms, 108 k-points, 256-point k-mesh for the density and further k-points of its own for the field's response): 1.7 min on 4 vCPUs (Intel Xeon).", "phono3py and FourPhonon, phonon Boltzmann transport with three-phonon scattering and randomly sampled four-phonon processes, after a fit of force constants to given forces (4 atoms, 3,249 three-phonon q-points): 2.7 min on 16 vCPUs (AMD EPYC).", "Together these used 6.1 vCPU-hours."]}}